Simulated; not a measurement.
{"formula": "NdCuOSe", "space_group": "P4/nmm", "property": "refractive index and optical absorption", "method": {"name": "r²SCAN by independent particles, moved to HSE06's gap, without excitons, local fields, phonons or spin–orbit coupling", "program": "our DFT code", "known_error": "We have no test with 4f electrons held in the core, and in our tests on 54 other crystals with direct gaps over 1.2 eV, it missed the refractive index measured below the gap by 3% on average."}, "notes": ["The 4f electrons of Nd are held in the core, so every transition from or to them is missing, and the real crystal can absorb light below these onsets.", "The onsets share the error of HSE06's gap. In our tests on 80 compounds of Cu or Ag, HSE06 missed the measured gap by 0.35 eV on average, and was usually too narrow.", "The remaining notes are on the crystal's structure and ground state.", "Nd is calculated as trivalent, with its 4f electrons held in the core, so their moment and levels are left out. Its PAW file is pslibrary's, regenerated with an added f projector that was set by agreement with VASP.", "r²SCAN puts Cu's and Ag's filled d levels too high, so such a compound's gap is typically 0.6 to 1.1 eV too narrow, and can close."], "structure": {"origin_choice": 2, "cell": {"a": 3.997, "c": 8.78}, "sites": [["Nd", "2c", 0.25, 0.25, 0.3628], ["Cu", "2a", 0.75, 0.25, 0], ["O", "2b", 0.75, 0.25, 0.5], ["Se", "2c", 0.25, 0.25, 0.8279]], "relaxed_in": "r²SCAN", "starting_structure": "a calculated one, made by putting other elements into a structure from the Materials Project or the Crystallography Open Database and relaxing it with the learned potential PET-OMat"}, "values": {"refractive_index_at_long_wavelengths": 2.58, "electronic_permittivity": 6.66, "refractive_index_at_589_nm": 2.76, "refractive_index_at_589_nm_by_polarisation": {"across c": 2.81, "along c": 2.65}, "birefringence_at_long_wavelengths": 0.109, "birefringence_at_589_nm": 0.158, "abbe_number": null, "onset_of_direct_absorption_at_1_per_μm_eV": 2.6, "onset_above_band_gap_eV": 0.06, "onset_of_direct_absorption_at_10_per_μm_eV": 3.41, "direct_absorption_at_589_nm_per_μm": 0, "efficiency_of_an_ideal_solar_cell_0.5_μm_thick_by_direct_absorption_percent": 10.0}, "ground_state": {"method": "r²SCAN", "program": "our DFT code", "energy_above_hull_meV_per_atom": 0, "magnetic_order_without_4f_moments": "none"}, "notes_on_the_results": {"notes": ["Every transition is moved up by 0.68 eV, which makes the least direct gap 2.54 eV, as in HSE06. That is also its band gap.", "The transition across r²SCAN's least direct gap, at Γ, is allowed: its Kane energy 2|p|²/m is 2.27 eV, as a mean over polarisations (3.4 across c and 0.00 along c). That is summed over the 2 transitions within about 0.03 eV of the lowest.", "Some polarisation reaches 1 per μm at 2.57 eV, and at 3.09 eV all of them do, a spread of 0.52 eV. By axis, it is first reached at 2.57 eV across c and 3.09 eV along c.", "Up to 10 eV, the mean ε₂, smoothed by 0.1 eV, has peaks of 8.0 at 4.6 eV, 7.3 at 5.8 eV and 10 at 6.9 eV.", "The mean index rises by 0.2070 from 656 to 486 nm, for an Abbe number of 8.5, which doesn't count, since the crystal absorbs at or near those wavelengths.", "Sunlight (AM1.5G) offers 5.7 mA/cm² above the band gap of 2.54 eV, of which a film 500 nm thick on a mirror, with no reflection at its front, absorbs 4.9. With only the radiative loss of a perfect absorber with that gap, a film's efficiency would be 10.0%."]}, "run_times": {"this_property": ["Our DFT code, HSE06 single point with band energies (8 atoms, 64 k-points, bands at 1 k-point): 31 s on 16 vCPUs (Intel Xeon).", "Our DFT code, r²SCAN single point with independent-particle optics (8 atoms, 128 k-points, 91 bands, k·p interpolation between the k-points): 53 s on 4 vCPUs (Intel Xeon).", "Our DFT code, r²SCAN single point with independent-particle optics (8 atoms, 128 k-points, 1 k-point for the optics, 23 empty bands): 18 s on 4 vCPUs (Intel Xeon).", "Together these used 13 vCPU-minutes."]}}